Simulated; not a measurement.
{"formula": "MgTiCu4Al2", "space_group": "P4/mmm", "property": "optical response and colour of a metal", "method": {"name": "r²SCAN", "program": "dft", "known_error": "In our tests on 21 metals, its reflectance near 633 nm missed the measured one by 4 percentage points in the median, but by 19 to 28 in copper, TiN and AuAl₂, and in an earlier test by 38 in VN."}, "notes": ["The spectrum is that of independent particles, without local fields or spin–orbit coupling. The free electrons' damping isn't calculated, but taken as 0.1 eV. The transitions between bands are smeared by 0.1 eV, and their lifetimes, which would smooth peaks and dips, are left out.", "A reflectance is a flat surface's at normal incidence, and the colour is that of its mirror reflection in daylight. They and ε are means over polarisations. The film is free-standing and has that mean ε, and the sunlight is AM1.5G. The sphere is far smaller than the wavelength, and a value for a range is a mean over photon energy. The dip is the lowest clear local minimum from 390 to 750 nm, and its place is only rough.", "r²SCAN puts the filled d bands of Cu too high, so any transitions from them begin too low, in a true metal by some tenths of an eV.", "The lowest plasmon is taken as the first energy at which ε₁ rises through zero with an ε₂ under 2, or under 5 if that zero is sharp. The strongest peak of energy loss can lie far higher. Over 8 eV ε₁ often grazes zero, so the plasmon can be many eV wide, and another zero could have counted. Its energy hasn't been tested against measurement."], "structure": {"cell": {"a": 4.269, "c": 5.977}, "sites": [["Mg", "1a", 0, 0, 0], ["Ti", "1d", 0.5, 0.5, 0.5], ["Cu", "4i", 0, 0.5, 0.2607], ["Al", "1b", 0, 0, 0.5], ["Al", "1c", 0.5, 0.5, 0]], "relaxed_in": "r²SCAN", "starting_structure": "a calculated one from the Open Quantum Materials Database"}, "values": {"unscreened_plasma_energy_of_free_electrons_eV": 4.64, "least_unscreened_plasma_energy_over_polarisations_eV": 4.24, "polarisation_of_plasmon_and_onset": "along c", "lowest_plasmon_eV": 15.25, "interband_onset_eV": null, "reflectance_percent": {"450 nm": 50, "550 nm": 49, "633 nm": 54, "650 nm": 55}, "permittivity_at_633_nm": {"ε1": 0.36, "ε2": 18}, "dip_in_reflectance": {"wavelength_nm": 510, "reflectance_percent": 48}, "interband_ε2": {"0.5 eV": 21, "0.75 eV": 28, "1 eV": 27, "1.25 eV": 27, "1.5 eV": 24, "2 eV": 17, "3 eV": 19, "5 eV": 10}, "colour_CIELAB": {"L*": 76, "a*": 3, "b*": 0, "C*": 3}, "sunlight_absorbed_by_an_opaque_piece_percent": 44, "daylight_through_a_10_nm_film_percent": 26, "width_of_hyperbolic_range_eV": 0.0, "absorption_of_a_small_sphere_in_water_um2_per_um3": {"400 to 700 nm": 13, "700 to 1350 nm": 5.0}, "mean_interband_ε2_from_800_to_2500_nm": 26}, "ground_state": {"method": "r²SCAN", "program": "dft", "energy_above_hull_meV_per_atom": 28, "magnetic_order": "none"}, "notes_on_the_results": {"notes": ["The free electrons' plasma energy is 4.64 eV (4.2 across c and 5.3 along c). The plasmon is given for light polarised along c, where the crystal conducts best. That polarisation's ε₁ first rises through zero at 1.00 eV, but with an ε₂ of 36 that is too damped to count as a plasmon. The lowest zero that is sharp, or has little loss, is the plasmon at 15.25 eV.", "Up to 8 eV, the mean ε₂ of the transitions between bands has a local peak of 28 at 0.8 eV. For light polarised along c, the ε₂ of the transitions between bands is already over 1 at 0.3 eV, the lowest energy that is looked at, so no onset is given. A clear window, in which it stays under 1 just above the plasmon, is looked for only where the plasmon lies under 5 eV.", "At 633 nm, by axis, ε is 4.3 + 19i across c and −7.5 + 16i along c. Depending on the polarisation, it reflects 50% across c and 61% along c, a contrast of 11 points.", "The absorption of a small sphere of it in water has no strong, clear peak between 0.5 and 5 eV, but rises to 49 μm² per μm³ by 5 eV. The sphere's plasmon needs ε₁ near −3.5 and a small ε₂.", "From 1.18 eV to 2.32 eV, ε₁ is negative for one polarisation and positive for another, and that is the widest of several such stretches. But to count as hyperbolic it has to be larger in size than ε₂ in both, and no such range is 0.05 eV wide. Within that stretch it comes nearest at 1.61 eV, where ε is 9.1 + 23i across c and −11 + 27i along c."]}, "run_times": {"this_property": ["r²SCAN single point with independent-particle optics (8 atoms, 490 k-points, 245-point k-mesh for the optics, 94 bands, k·p interpolation between the k-points): 52 s on 4 vCPUs (Intel Xeon)."]}}